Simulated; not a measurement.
{"formula": "Ti2VO6", "space_group": "Pnnm", "property": "band gap", "method": {"name": "HSE06, without phonons or spin–orbit coupling", "program": "dft", "known_error": "In our tests on seven magnetic oxides of Ti or V, HSE06's gap was 0.9 to 2.2 eV wider than the measured one."}, "notes": ["HSE06's band edges were sought on its k-mesh, at points where the ground state's bands lie at or near their edges, and where its own levels pointed to a narrower gap. So a place that symmetry doesn't fix is usually taken from those bands, and is only rough.", "Excitations within a partly filled d shell can absorb light far below this gap.", "Coordinates of k are in the reciprocal axes of the conventional cell.", "The remaining notes are on the crystal's structure and ground state.", "r²SCAN+U can choose the wrong magnetic order, or give one to a crystal that really has none.", "A U can give moments to a compound with one d electron that really has none, as it does the metal SrVO₃, and VO₂, whose ions really pair."], "structure": {"cell": {"a": 4.665, "b": 4.969, "c": 8.412}, "sites": [["Ti", "4e", 0, 0, 0.1932], ["V", "2c", 0, 0.5, 0], ["O", "4g", 0.1867, 0.18, 0], ["O", "8h", 0.2337, 0.6668, 0.1712]], "relaxed_in": "r²SCAN+U (U = 1.4 eV on Ti and 1 eV on V)", "starting_structure": "a calculated one from the Alexandria database"}, "values": {"band_gap_eV": 2.78, "gap_type": "indirect", "valence_top_at": "zone-boundary point k = (0.5, 0.5, 0.5)", "conduction_bottom_at": "Γ", "least_direct_gap_eV": 3.01, "least_direct_gap_at": "near k = (0.33, 0, 0)", "sizes_of_the_largest_moments_within_atomic_spheres_μB": {"V": 0.76}}, "ground_state": {"method": "r²SCAN+U", "program": "dft", "energy_above_hull_meV_per_atom": 48, "band_gap_eV": 1.27, "magnetic_order": "antiferromagnetic"}, "notes_on_the_results": {"notes": ["The remaining notes are on the crystal's structure and ground state.", "Another structure of this formula, one from Alexandria in space group P4_2/mnm, lies 29 meV per atom below the crystal."]}, "run_times": {"this_property": ["HSE06 single point with band energies (18 atoms, 54 k-points, bands at 7 k-points, spin-polarised): 43 s on 16 vCPUs (AMD EPYC)."]}}